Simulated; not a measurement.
{"formula": "Ba3Ta2O7", "space_group": "I4/mmm", "property": "phonon spectrum", "method": {"name": "harmonic phonons by finite displacements in r²SCAN", "program": "The DFT code for the forces and phonopy 4.13 for the interpolation, with our own scripts for the force constants and sums", "known_error": "In our tests on crystals that r²SCAN makes metals without moments, the entropy at 298 K was typically 2% from the measured one and at worst 13% too low (13 crystals), the highest optical frequency at Γ, without any longitudinal shift, typically 4% and at worst 14% (14), and the zone's boundary wasn't tested."}, "notes": ["The force constants are from frozen waves at 10 distinct wavevectors, on a superlattice that is at least 11 Å across.", "The electrons are smeared by 0.15 eV, which weakens any anomaly that comes from the Fermi surface.", "The sums over the modes are given whether or not the crystal survives to each temperature, and leave out anharmonicity, thermal expansion and the electrons' part.", "The k-points can move a metal's low modes far: in our tests a denser mesh raised one by half in one metal, and made a large imaginary one real in another.", "An instability that the Fermi surface causes between the calculated wavevectors could be missed, as could a weak one to a uniform strain.", "The Debye temperature is that of a Debye spectrum with the same mean frequency, and can lie far from the usual one, which rests on the sound waves.", "The dispersion's lines are in the reciprocal axes of the conventional cell, and run from Γ up to the wave that doubles the primitive cell.", "Wavevectors q are in the reciprocal axes of the conventional cell.", "The values leave out spin–orbit coupling."], "caution": "Some of these results are doubtful; see the notes after them.", "values": {"has_imaginary_modes": false, "highest_frequency_cm-1": 697, "optical_frequencies_at_gamma_cm-1": [66, 66, 84, 84, 117, 117, 121, 121, 122, 127, 134, 159, 228, 228, 233, 233, 341, 341, 355, 356, 356, 362, 362, 362, 372, 426, 436, 483, 547, 548, 548, 555, 555], "frequencies_at_zone_boundary_cm-1": {"q = (0, 0, 1)": [31, 31, 48, 48, 68, 90, 92, 92, 115, 115, 122, 122, 131, 136, 166, 225, 225, 237, 237, 340, 340, 355, 356, 356, 361, 361, 363, 389, 394, 468, 476, 548, 548, 553, 555, 555], "q = (1/2, 0, 1/2)": [82, 82, 90, 91, 92, 99, 103, 106, 113, 124, 130, 148, 185, 189, 191, 197, 240, 247, 257, 321, 332, 332, 354, 362, 371, 379, 398, 402, 441, 455, 467, 534, 540, 549, 589, 625], "q = (1/2, 1/2, 0)": [96, 99, 100, 106, 112, 112, 114, 116, 118, 152, 173, 181, 186, 189, 190, 191, 192, 208, 209, 246, 253, 324, 329, 361, 362, 411, 411, 412, 421, 442, 460, 597, 614, 646, 665, 697]}, "dispersion_cm-1": {"(ζ, 0, 0)": {"ζ = 0": [0, 0, 0, 66, 66, 84, 84, 117, 117, 121, 121, 122, 127, 134, 159, 228, 228, 233, 233, 341, 341, 355, 355, 355, 362, 362, 362, 372, 426, 436, 483, 547, 548, 548, 555, 555], "ζ = 1/2": [82, 82, 89, 91, 92, 98, 104, 105, 113, 124, 130, 148, 184, 190, 191, 196, 239, 247, 257, 321, 332, 333, 354, 361, 373, 378, 398, 402, 442, 454, 467, 534, 540, 549, 589, 625], "ζ = 1": [31, 31, 48, 48, 68, 90, 92, 92, 115, 115, 122, 122, 131, 136, 166, 225, 225, 237, 237, 340, 340, 355, 356, 356, 361, 361, 363, 389, 394, 468, 476, 548, 548, 553, 555, 555]}, "(ζ, ζ, 0)": {"ζ = 0": [0, 0, 0, 66, 66, 84, 84, 117, 117, 121, 121, 122, 127, 134, 159, 228, 228, 233, 233, 341, 341, 355, 355, 355, 362, 362, 362, 372, 426, 436, 483, 547, 548, 548, 555, 555], "ζ = 1/4": [75, 77, 86, 90, 99, 100, 105, 108, 116, 141, 157, 160, 165, 169, 177, 203, 226, 238, 255, 287, 303, 315, 338, 347, 354, 388, 390, 390, 421, 442, 470, 564, 571, 589, 597, 606], "ζ = 1/2": [96, 99, 100, 106, 112, 112, 114, 116, 118, 152, 173, 181, 186, 189, 190, 191, 192, 208, 209, 246, 253, 324, 329, 361, 362, 411, 411, 412, 421, 442, 460, 597, 614, 646, 665, 697]}, "(0, 0, ζ)": {"ζ = 0": [0, 0, 0, 66, 66, 84, 84, 117, 117, 121, 121, 122, 127, 134, 159, 228, 228, 233, 233, 341, 341, 355, 355, 355, 362, 362, 362, 372, 426, 436, 483, 547, 548, 548, 555, 555], "ζ = 1/2": [19, 19, 41, 58, 58, 89, 89, 108, 116, 116, 121, 121, 132, 134, 163, 226, 226, 235, 235, 340, 340, 355, 356, 356, 361, 361, 362, 378, 408, 457, 480, 548, 548, 550, 555, 555], "ζ = 1": [31, 31, 48, 48, 68, 90, 92, 92, 115, 115, 122, 122, 131, 136, 166, 225, 225, 237, 237, 340, 340, 355, 356, 356, 361, 361, 363, 389, 394, 468, 476, 548, 548, 553, 555, 555]}}, "density_of_states": {"bin_width_cm-1": 40, "percent_of_modes": [0, 4, 21, 7, 10, 6, 5, 2, 10, 9, 5, 5, 0, 5, 5, 3, 1, 0]}, "mean_frequency_cm-1": 282, "mean_frequency_by_element_cm-1": {"Ba": 105, "Ta": 176, "O": 387}, "debye_temperature_of_the_mean_frequency_K": 540, "widest_gap_cm-1": 51, "branch_groups": [{"branches": 31, "range_cm-1": [0, 483], "kinetic_energy_percent": {"O": 52, "Ba": 29, "Ta": 19}}, {"branches": 5, "range_cm-1": [534, 697], "kinetic_energy_percent": {"O": 99}}], "zero_point_energy_meV_per_atom": 52.4, "vibrational_free_energy_meV_per_atom": {"50 K": 52, "100 K": 50, "200 K": 37, "298 K": 15, "600 K": -89, "1000 K": -285}, "vibrational_entropy_J_per_K_mol_atoms": {"50 K": 2.1, "100 K": 7.3, "200 K": 17.1, "298 K": 24.8, "600 K": 40.5, "1000 K": 52.9}, "isochoric_heat_capacity_J_per_K_mol_atoms": {"50 K": 4.7, "100 K": 10.6, "200 K": 17.6, "298 K": 20.8, "600 K": 23.7, "1000 K": 24.5}, "isochoric_specific_heat_at_298_K_J_per_g_K": 0.282, "mean_on_site_force_constant_N_per_m": {"Ba": 97, "Ta": 404, "O": 159}, "rms_displacement_along_one_axis_at_298_K_Å": {"Ba": 0.079, "Ta": 0.054, "O": 0.08}, "rms_displacement_along_one_axis_at_0_K_Å": {"Ba": 0.036, "Ta": 0.026, "O": 0.057}, "rms_displacement_by_axis_at_298_K_Å": {"Ba": {"c": 0.074, "perpendicular to c": 0.081}, "Ta": {"c": 0.056, "perpendicular to c": 0.052}, "O": {"c": 0.077, "perpendicular to c": 0.082}}}, "structure": {"cell": {"a": 4.082, "c": 21.663}, "sites": [["Ba", "2a", 0, 0, 0], ["Ba", "4e", 0, 0, 0.1864], ["Ta", "4e", 0, 0, 0.4051], ["O", "2b", 0, 0, 0.5], ["O", "4e", 0, 0, 0.3102], ["O", "8g", 0, 0.5, 0.0948]], "relaxed_in": "r²SCAN", "starting_structure": "a calculated one from the Alexandria database"}, "ground_state": {"method": "r²SCAN", "program": "dft", "energy_above_hull_meV_per_atom": 44, "magnetic_order": "none"}, "notes_on_the_results": {"notes": ["The zone's boundary is listed only where a wave doubles the cell. The softest mode there has 47% of its kinetic energy on Ta, 40% on Ba and 13% on O, and moves the atoms mostly perpendicular to c. Ba moves furthest.", "It's calculated as a metal, without LO–TO splitting, so if the real crystal has a gap, the top of each band of modes may be too low."]}, "run_times": {"this_property": ["r²SCAN single point, 15 runs: from 27 s (12 atoms, 576 k-points) to 9.8 min (24 atoms, 288 k-points) on 4 vCPUs, summing to 45 min.", "r²SCAN single point, 61 runs: from 20 s (12 atoms, 576 k-points) to 3.7 min (48 atoms, 144 k-points) on 16 vCPUs, summing to 2.0 h.", "phonopy, phonon spectrum and thermal properties from given force constants (12 atoms): 3 s on 4 vCPUs (AMD EPYC).", "phonopy, phonon density of states from given force constants (12 atoms): 2 s on 4 vCPUs (AMD EPYC).", "phonopy, phonon dispersion from given force constants (12 atoms): 2 s on 4 vCPUs (AMD EPYC).", "Together these used 35 vCPU-hours."]}}